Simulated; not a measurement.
{"formula": "CuSbS2", "space_group": "Pnma", "property": "point defect", "of": {"defect": "S vacancy", "site": ["S", "4c", 0.1216, 0.25, 0.3224]}, "method": {"name": "r²SCAN+rVV10 supercell at one k-point, searched from several starting structures in PBEsol, corrected for its size, and set against HSE06's band edges", "program": "VASP 6.6.1, with our DFT code for the band edges and the permittivity, and pydefect 0.10.1 for the correction", "known_error": "Seven anion vacancies' levels were 0.6 eV from measured ones on average; formation energies were 0.5 eV off for Schottky and Frenkel pairs, nearly all in halides, and a like calculation of neutral oxygen vacancies was 0.8 eV off."}, "notes": ["The remaining notes are on the crystal's structure and ground state.", "r²SCAN+rVV10 puts Cu's and Ag's filled d levels too high, so such a compound's gap is typically 0.6 to 1.1 eV too narrow, and can close."], "caution": "Some of these results are doubtful; see the notes after them.", "structure": {"cell": {"a": 6.045, "b": 3.772, "c": 14.41}, "sites": [["Cu", "4c", 0.2458, 0.25, 0.1736], ["Sb", "4c", 0.2738, 0.25, 0.9364], ["S", "4c", 0.1216, 0.25, 0.3224], ["S", "4c", 0.378, 0.25, 0.5986]], "relaxed_in": "r²SCAN+rVV10", "starting_structure": "a measured one from the Crystallography Open Database"}, "values": {"host_band_gap_eV": 1.62, "stable_charges": null, "transition_levels": [{"charges": "+2/0", "above_valence_band_eV": null, "below_conduction_band_eV": null}], "formation_energy_with_fermi_level_at_valence_band_top_eV": {"+2": 0.62, "0": 1.72}, "formation_energy_with_fermi_level_in_mid_gap_eV": 1.72, "growth_for_these_energies": {"favours_the_defect": "most", "chemical_potentials_from_elements_at_0_K_eV": {"S": -0.53}, "in_equilibrium_with": ["elemental Sb", "solid Cu₉Sb₄S₁₂ (structure by analogy)"]}}, "ground_state": {"method": "r²SCAN+rVV10", "program": "our DFT code", "energy_above_hull_meV_per_atom": 2, "magnetic_order": "none"}, "notes_on_the_results": {"notes": ["Charges from +2 to 0 were calculated, in a supercell of 64 atoms whose images lie 9.7 Å apart. There, at one mean-value k-point, away from Γ, VASP relaxed eight defect structures with PBEsol, and then, with r²SCAN+rVV10, the best at each charge that the defect held. A relaxation stops, often at its first step in the second functional, once it is predicted to gain under 4 meV more in the first or 8 meV in the second, and that gain is counted. One that runs out of steps may have up to 50 meV left. The size correction (after Kumagai and Oba) uses a static permittivity of 15 to 38 by axis. Of two sites it is on the one that is lowest at a charge of +2, by 0.08 eV in PBEsol. Its other charges were started only there, and on another site its levels may differ.", "Aligned by the mean electrostatic potential, HSE06's valence-band top lies 0.56 eV below r²SCAN+rVV10's, and its conduction-band bottom 0.08 eV above r²SCAN+rVV10's, whose gap is 0.98 eV with the supercell's settings. These values leave out spin–orbit coupling, which hardly changes the ground state's gap. Unless it is said below, a deep level stays put while those edges move, so its depth changes by that edge's shift.", "At a charge of +2, its 2 nearest Cu (at first 2.27 Å away) move about 0.6 Å outwards, and its 2 nearest Sb (at first 2.58 Å away) move about 0.3 Å outwards. At a charge of 0, its 2 nearest Cu (at first 2.27 Å away) move about 0.55 Å outwards, and its 2 nearest Sb (at first 2.58 Å away) move about 0.3 Å inwards.", "These energies put the crystal 2 meV per atom above its competing phases of other formulas, which is within the functional's error, so it is taken as level with them, which narrows the chemical potentials' range or fixes them.", "No run was made at a negative charge, since the search stops where PBEsol shows no level of the defect's own for more electrons, so such a state isn't ruled out. Not every starting structure settled in the search for a distortion that traps an electron at a charge of +2, so a lower state at a charge of +1 may have been missed.", "This method gives each carrier all of its band edge's move from r²SCAN to HSE06, or none of it, though a carrier may really take a part. Carriers in a wide orbital are given all of it, which raises the calculated state by 0.6 eV at a charge of +1, and may be too much. So the energy at a charge of +1 turns on that, and isn't settled. That leaves the list of stable charges and the level (+2/0) unsettled.", "With the Fermi level at the conduction-band bottom, Sb on S's site and a distant vacancy of Sb together seem to cost less, so there this vacancy may turn into such a pair. A separate search, for the crystal's doping limits, found this defect lower, with a formation energy at the valence-band top of 4.44 eV at a charge of −2, though perhaps on another site. So a stable charge or a level may be missing or wrong here.", "These numbers aren't settled, and are only for information. The charges that came out stable are +2 and 0. With the Fermi level at the valence-band top, the formation energy came out at 1.69 eV at a charge of +1. Counted from the valence-band top, the runs put the level (+2/0) at 0.55 eV.", "The remaining notes are on the crystal's structure and ground state.", "Learned potentials relaxed some other structures of this formula and put them higher, and DFT didn't calculate them, so one may still be lower."]}, "run_times": {"this_property": ["Our DFT code, r²SCAN single point, 2 runs (16 atoms): 13 s (30 k-points) and 25 s (120 k-points) on 4 vCPUs (Intel Xeon).", "Our DFT code, r²SCAN single point with band energies (16 atoms, 30 k-points, bands at 56 k-points): 8 s on 16 vCPUs (AMD EPYC).", "Our DFT code, r²SCAN single point with band energies, 5 runs (16 atoms): from 12 s (30 k-points, bands at 15 k-points) to 23 s (30 k-points, bands at 29 k-points) on 4 vCPUs, summing to 89 s.", "Our DFT code, HSE06 single point with band energies (16 atoms, 64 k-points, bands at 4 k-points): 4.4 min on 16 vCPUs (AMD EPYC).", "Our DFT code, r²SCAN DFPT Γ-point phonons, permittivity and Born charges with their ground state (16 atoms, 80 k-points, further k-points of its own for the field's response): 1.9 min on 16 vCPUs (AMD EPYC).", "pydefect, finite-size charge corrections, 7 runs: 2 to 3 s each on 4 vCPUs, summing to 18 s.", "Its runs, timed or not, include those on the perfect crystal, and any on an element, but not those behind its hull of competing phases."]}}